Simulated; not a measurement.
{"formula": "Tl4Ta2S11", "space_group": "P-1", "property": "relaxed structure and ground state", "method": {"name": "rev-vdW-DF2", "program": "VASP 6.6.1", "in_general": "The crystal is relaxed with density functional theory in VASP, a plane-wave PAW code, using rev-vdW-DF2, a nonlocal van der Waals functional, with spin. DFT starts from a learned potential's guess (PET-MAD or PET-OMat) where that lies near the starting structure, and from the starting structure too where the guess goes far. A few collinear magnetic orders are tried wherever a moment survives, and the relaxation keeps the starting symmetry unless such an order lowers it. All this is at 0 K, for perfectly ordered crystals, without zero-point energy, spin–orbit coupling or a Hubbard U. VASP gives the energies, forces and stresses, and our own optimiser moves the atoms and the cell, with the stress corrected for the finite cutoff.", "caveats": ["Spin–orbit coupling, which is left out, may narrow this gap. In our tests on 202 insulators with thallium, pooled over methods from PBE and r²SCAN to hybrids and G₀W₀, it took 0.15 eV off the gap in the median, and up to 1.0."]}, "structure": {"cell": {"a": 7.783, "b": 8.864, "c": 13.321, "alpha": 72.86, "beta": 88.64, "gamma": 85.97}, "sites": [["Tl", "2i", 0.001, 0.2797, 0.3848], ["Tl", "2i", 0.2511, 0.5849, 0.9182], ["Tl", "2i", 0.2798, 0.0287, 0.93], ["Tl", "2i", 0.4374, 0.2391, 0.5214], ["Ta", "2i", 0.1658, 0.8908, 0.3103], ["Ta", "2i", 0.3812, 0.6336, 0.1977], ["S", "2i", 0.0296, 0.319, 0.6172], ["S", "2i", 0.093, 0.9295, 0.7498], ["S", "2i", 0.1029, 0.5604, 0.1538], ["S", "2i", 0.1094, 0.8048, 0.1325], ["S", "2i", 0.1381, 0.1406, 0.1682], ["S", "2i", 0.2287, 0.9615, 0.4573], ["S", "2i", 0.2313, 0.5995, 0.3896], ["S", "2i", 0.3847, 0.5126, 0.6859], ["S", "2i", 0.4564, 0.3476, 0.2558], ["S", "2i", 0.4668, 0.8694, 0.2473], ["S", "2i", 0.4847, 0.2942, 0.9649]], "relaxed_in": "rev-vdW-DF2", "starting_structure": "a measured one from the Crystallography Open Database", "before_relaxation": {"space_group": "P-1", "cell": {"a": 7.837, "b": 8.902, "c": 13.176, "alpha": 72.69, "beta": 88.74, "gamma": 85.67}, "sites": [["Tl", "2i", 0.0016, 0.2809, 0.382], ["Tl", "2i", 0.249, 0.5836, 0.9148], ["Tl", "2i", 0.2805, 0.0342, 0.9317], ["Tl", "2i", 0.4362, 0.2377, 0.5264], ["Ta", "2i", 0.1626, 0.8912, 0.3095], ["Ta", "2i", 0.3792, 0.6347, 0.1955], ["S", "2i", 0.027, 0.3195, 0.6167], ["S", "2i", 0.0966, 0.9327, 0.7501], ["S", "2i", 0.104, 0.5601, 0.1519], ["S", "2i", 0.107, 0.8018, 0.13], ["S", "2i", 0.1286, 0.1423, 0.1677], ["S", "2i", 0.2274, 0.9607, 0.4554], ["S", "2i", 0.2299, 0.5995, 0.3903], ["S", "2i", 0.3858, 0.5087, 0.6865], ["S", "2i", 0.4588, 0.3504, 0.2578], ["S", "2i", 0.4595, 0.8722, 0.243], ["S", "2i", 0.4888, 0.2976, 0.967]]}}, "values": {"volume_Å3_per_atom": 25.77, "density_g_per_cm3": 5.81, "formation_energy_eV_per_atom": -0.609, "band_gap_eV": 1.36, "least_direct_gap_eV": 1.42, "magnetic_order": "none"}, "measured": ["Measured at an unlisted temperature: a = 7.837 Å, b = 8.902 Å, c = 13.176 Å, α = 72.69°, β = 88.74° and γ = 85.67° (Teske and Bensch, Zeitschrift für anorganische und allgemeine Chemie 627, 385, 2001; COD 1535383). The relaxed volume is 0.1% larger. In the measured cell, the relaxed fractional coordinates put every atom within 0.08 Å of its measured place."], "notes_on_the_results": {"notes": ["Relaxed Tl₄Ta₂S₁₁: space group P-1, 34 atoms in the primitive cell, 25.77 Å³ per atom, 5.81 g/cm³", "Neighbours: Tl1 has 9 S at 3.07 to 3.57 Å [2 more S at 3.85 to 3.91 Å]. Tl2 has 7 S at 2.96 to 3.46 Å [1 more S at 3.73 Å]. Tl3 has 6 S at 3.01 to 3.29 Å [1 more S at 3.72 Å]. Tl4 has 8 S at 3.01 to 3.50 Å [1 more S at 3.71 Å]. Ta1 and Ta2 have 7 S at 2.30 to 2.75 Å [distorted TaS₇ pentagonal bipyramid]. S1, S2, S3 and S8 have 1 S at 2.10 to 2.12 Å, 1 Ta at 2.44 to 2.47 Å (S–S–Ta 64 to 67°) and 3 Tl at 3.07 to 3.54 Å. S4 has 1 S at 2.10 Å, 2 Ta at 2.53 and 2.75 Å and 2 Tl at 3.16 and 3.29 Å. S5 has 1 S at 2.12 Å, 1 Ta at 2.45 Å (S–S–Ta 65°) and 1 Tl at 3.57 Å. S6 and S11 have 1 Ta at 2.30 to 2.32 Å and 4 Tl at 2.96 to 3.36 Å. S7 has 1 S at 2.10 Å, 2 Ta at 2.51 and 2.73 Å and 3 Tl (1 at 3.43, 1 at 3.46 and 1 at 3.48 Å). S9 has 1 S at 2.12 Å, 1 Ta at 2.45 Å (S–S–Ta 64°) and 2 Tl at 3.17 and 3.38 Å. S10 has 2 Ta at 2.48 and 2.51 Å (86° apart) and 2 Tl at 3.01 and 3.04 Å. The shortest Ta–Ta distance is 3.41 Å, Tl–Ta 3.77 Å and Tl–Tl 3.84 Å.", "Formation energy: −0.609 eV per atom, from hcp Tl (space group P6_3/mmc), bcc Ta (space group Im-3m) and orthorhombic S₈ (space group Fddd).", "Magnetism: no moments survive from a start with parallel spins.", "Band gap (rev-vdW-DF2): 1.36 eV, indirect, from a point near k = (−0.15, 0.23, 0.03) to a point near k = (−0.23, 0.44, 0.52). At their nearest, the two edges' k-points lie 0.26 Å⁻¹ apart. The least direct gap is 1.42 eV, at a point near k = (−0.22, 0.42, 0.56). Spin–orbit coupling, which is left out, may narrow this gap. In our tests on 202 insulators with thallium, pooled over methods from PBE and r²SCAN to hybrids and G₀W₀, it took 0.15 eV off the gap in the median, and up to 1.0. Here k is in the reciprocal axes of the conventional cell."]}, "run_times": {"this_calculation": ["The learned potential PET-MAD, first guess at the structure, which DFT may not use (34 atoms): 15 s on 4 vCPUs (Intel Xeon).", "VASP, rev-vdW-DF2 single point (34 atoms, 8 k-points, spin-polarised, light settings): 8.6 min on 32 vCPUs (Intel Xeon).", "The learned potential PET-OMat, finite-difference Hessian to precondition DFT's relaxation, 2 runs (34 atoms): 17 to 18 s each on 4 vCPUs (Intel Xeon).", "VASP, rev-vdW-DF2 relaxation, 2 runs (34 atoms): 17 min (8 k-points, 7 steps) and 19 min (24 k-points, 3 steps) on 32 vCPUs.", "VASP, rev-vdW-DF2 single point with band energies (34 atoms, 18 k-points, bands at 189 k-points): 43 min on 32 vCPUs (Intel Xeon).", "Together these used 47 vCPU-hours."]}}